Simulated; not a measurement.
{"formula": "Ti5Co4Zn", "space_group": "P4/mmm", "property": "orbital make-up of the electronic states", "method": {"name": "r²SCAN, with Löwdin's projections of the states", "program": "our DFT code", "known_error": "In our tests on 61 crystals, our DFT code and VASP agreed within 0.05 eV on a centre and 1 point on a share nine times in ten, but another choice of orbitals often changes a share by 10 to 60% of itself, and typically moves a centre by 0.1 eV, or by 0.3 for an early metal's d and 0.7 for a metal's p."}, "notes": ["Our DFT code projects the states on free atoms' orbitals, made orthogonal by Löwdin's method, and our own script averages over energy, so counts and shares are approximate.", "A shell's centre is the mean energy of the middle 80% of its filled states, over all its element's atoms, and its marks are the means around their 10% and 90% points. Its count includes its share of the bonds, so a formally empty shell has one too.", "In our tests against measurement (in arXiv:1505.05245 and arXiv:2007.11150), r²SCAN put the d states of Zn and Cd 1.6 to 3.2 eV too high.", "Energies are from the Fermi level, and states are counted down to −12 eV, or −17 for Ti 3d and Zn 3d. A shell may have gaps between its marks, so its centre is a mean and needn't be a level. Weight in a distant band can pull a mark far out, and the centre too.", "Densities of states are of both spins, and are converged to about 5%, except beside narrow peaks and in dips. Those at the Fermi level are averaged over about 0.1 eV, so beside a steep edge they take in its tail.", "The rest of the states lies in shells that aren't named, such as most elements' outer s, or in no orbital, as between the atoms. Most metals' empty p shells aren't projected on, so their neighbours' counts and shares take in part of that weight.", "The remaining notes are on the crystal's structure and ground state.", "r²SCAN puts the magnetic metals Cr, Fe and Co too low in energy beside many of their compounds, so one that has been made can seem unstable, most of all where that element is among its competing phases.", "r²SCAN can give a metal moments that are too large, or that the real one lacks, and can choose the wrong order."], "structure": {"cell": {"a": 3, "c": 15.26}, "sites": [["Ti", "1a", 0, 0, 0], ["Ti", "2g", 0, 0, 0.1951], ["Ti", "2g", 0, 0, 0.3897], ["Co", "2h", 0.5, 0.5, 0.0973], ["Co", "2h", 0.5, 0.5, 0.2927], ["Zn", "1d", 0.5, 0.5, 0.5]], "relaxed_in": "r²SCAN", "starting_structure": "a calculated one from the Alexandria database"}, "values": {"filled_shells": {"Ti 3d": {"electrons_per_atom": 3.0, "centre_eV": -2.12, "lower_mark_eV": -4.2, "upper_mark_eV": -0.4}, "Co 3d": {"electrons_per_atom": 7.8, "centre_eV": -2.63, "lower_mark_eV": -4.0, "upper_mark_eV": -1.4}, "Zn 3d": {"electrons_per_atom": 9.9, "centre_eV": -7.34, "lower_mark_eV": -7.6, "upper_mark_eV": -7.1}}, "states_at_the_fermi_level_per_eV_per_atom": 0.61, "mean_states_per_eV_per_atom_in_ranges_from_the_fermi_level": {"−1.5 to 0 eV": 0.71, "−0.3 to 0 eV": 0.51, "0 to 0.3 eV": 0.7, "0 to 1.5 eV": 1.27}, "shares_at_the_fermi_level_percent": {"Ti 3d": 72, "Co 3d": 15, "the rest": 13}, "states_at_the_fermi_level_per_eV_per_atom_of_its_element": {"Ti 3d": 0.87, "Co 3d": 0.23, "Zn 3d": 0.014}}, "ground_state": {"method": "r²SCAN", "program": "our DFT code", "energy_above_hull_meV_per_atom": 15, "magnetic_order": "antiferromagnetic"}, "notes_on_the_results": {"notes": ["Within 1.5 eV of the Fermi level the density of states, per eV and atom and averaged over about 0.1 eV, is highest (2.58) at +1.25 eV. Within 1.5 eV of the Fermi level it is lowest (0.50) at −0.15 eV."]}, "run_times": {"this_property": ["Our DFT code, r²SCAN single point with density of states (20 atoms, 432 k-points, 1,452-point k-mesh for the density of states, spin-polarised): 2.8 min on 16 vCPUs (AMD EPYC)."]}}